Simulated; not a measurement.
{"formula": "KIn(SeO4)2", "space_group": "R-3", "property": "orbital make-up of the electronic states", "method": {"name": "r²SCAN, with Löwdin's projections of the states", "program": "our DFT code", "known_error": "In our tests on 61 crystals, our DFT code and VASP agreed within 0.05 eV on a centre and 1 point on a share nine times in ten, but another choice of orbitals often changes a share by 10 to 60% of itself, and typically moves a centre by 0.1 eV, or by 0.3 for an early metal's d and 0.7 for a metal's p."}, "notes": ["Our DFT code projects the states on free atoms' orbitals, made orthogonal by Löwdin's method, and our own script averages over energy, so counts and shares are approximate.", "A shell's centre is the mean energy of the middle 80% of its filled states, over all its element's atoms, and its marks are the means around their 10% and 90% points. Its count includes its share of the bonds, so a formally empty shell has one too.", "What a shell has below the lowest energy that is counted, as in the 2s bands of N, O and F, is left out, so its count can be short.", "Energies are from the valence-band top, and states are counted down to −12 eV, or −17 for K 3p and In 5s. A shell may have gaps between its marks, so its centre is a mean and needn't be a level. Weight in a distant band can pull a mark far out, and the centre too.", "The shares of the highest filled and the lowest empty state are means over any states that are degenerate with them. Those within 0.3 eV can differ, since a flatter band nearby can outweigh that state.", "These states are calculated without spin–orbit coupling, which would split In 5p and Se 4p.", "The remaining notes are on the crystal's structure and ground state.", "The gap in r²SCAN is typically 20 to 30% too narrow, by our tests."], "caution": "Some of these results are doubtful; see the notes after them.", "values": {"filled_shells": {"K 3p": {"electrons_per_atom": 6.0, "centre_eV": -10.58, "lower_mark_eV": -10.7, "upper_mark_eV": -10.5}, "In 5s": {"electrons_per_atom": 0.5, "centre_eV": -5.82, "lower_mark_eV": -9.6, "upper_mark_eV": -2.6}, "In 5p": {"electrons_per_atom": 0.7, "centre_eV": -4.46, "lower_mark_eV": -8.8, "upper_mark_eV": -1.7}, "Se 4p": {"electrons_per_atom": 1.4, "centre_eV": -5.07, "lower_mark_eV": -6.2, "upper_mark_eV": -3.1}, "O 2p": {"electrons_per_atom": 4.9, "centre_eV": -1.98, "lower_mark_eV": -5.8, "upper_mark_eV": -0.3}}, "shares_within_0.3_eV_of_the_valence_band_top_percent": {"O 2p": 98, "the rest": 2}, "shares_within_0.3_eV_of_the_conduction_band_bottom_percent": {"O 2p": 29, "In 5s": 23, "In 5p": 1, "Se 4p": 1, "the rest": 46}, "shares_of_the_highest_filled_state_percent": {"O 2p": 98, "the rest": 2}, "shares_of_the_lowest_empty_state_percent": {"O 2p": 27, "In 5s": 23, "the rest": 50}}, "structure": {"cell": {"a": 5.069, "c": 24.292}, "sites": [["K", "3a", 0, 0, 0], ["In", "3b", 0, 0, 0.5], ["Se", "6c", 0, 0, 0.2425], ["O", "6c", 0, 0, 0.3089], ["O", "18f", 0.0086, 0.3125, 0.2197]], "relaxed_in": "r²SCAN", "starting_structure": "a calculated one from the Alexandria database"}, "ground_state": {"method": "r²SCAN", "program": "our DFT code", "energy_above_hull_meV_per_atom": 0, "magnetic_order": "none"}, "notes_on_the_results": {"notes": ["The highest energy at which K 3p holds most of the states is −10.53 eV, and the next band begins 0.40 eV above that.", "The rest of the states lies in shells that aren't named, such as most elements' outer s, or in no orbital, as between the atoms. At the conduction-band bottom it is so large that the named shells are a poor description. Most metals' empty p shells aren't projected on, so their neighbours' counts and shares take in part of that weight."]}, "run_times": {"this_property": ["Our DFT code, r²SCAN single point with density of states (12 atoms, 6×6×6 k-mesh, 13×13×13 k-mesh for the density of states): 21 s on 16 vCPUs (AMD EPYC)."]}}